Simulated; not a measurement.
{"formula": "Sr3Pd2Al4", "space_group": "C2/m", "property": "electric field gradients and quadrupole couplings", "method": {"name": "r²SCAN", "program": "our DFT code", "known_error": "In our tests on 74 crystals, 83 quadrupole couplings of various elements lay typically 10% from the measured ones, and within 25% four times in five, though small ones can be far off."}, "notes": ["The gradients are for atoms at rest. Vzz is the tensor's principal value of largest size. A coupling is the size of eQVzz/h, for the isotope's tabulated quadrupole moment Q (Stone, IAEA, INDC(NDS)-0833, 2021). A site's number counts its element's sites in the structure's order.", "The gradient at Pd is what is left of large parts that cancel. In our repeats of gradients over 0.3 × 10²¹ V/m² that passed our other checks, our DFT code's and VASP's sizes differed by over a quarter at 3 of 36 sites of Pd and 12 of 55 of Pt."], "caution": "Some of these results are doubtful; see the notes after them.", "values": {"sites": {"Sr1": {"Vzz_1e21_V_per_m2": -4.04, "asymmetry": 0.94, "isotope": "87Sr", "quadrupole_coupling_size_MHz": 29.8, "highest_NQR_line_MHz": 4.59}, "Sr2": {"Vzz_1e21_V_per_m2": -2.87, "asymmetry": 0.77, "isotope": "87Sr", "quadrupole_coupling_size_MHz": 21.2, "highest_NQR_line_MHz": 3.36}, "Pd": {"Vzz_1e21_V_per_m2": -5.34, "asymmetry": 0.36, "isotope": "105Pd", "quadrupole_coupling_size_MHz": 85.3, "highest_NQR_line_MHz": 25.0}, "Al1": {"Vzz_1e21_V_per_m2": 2.34, "asymmetry": 0.44, "Vzz_axis": "at 67° to its shortest bond (to Pd)", "isotope": "27Al", "quadrupole_coupling_size_MHz": 8.28, "highest_NQR_line_MHz": 2.4}, "Al2": {"Vzz_1e21_V_per_m2": 1.41, "asymmetry": 0.31, "Vzz_axis": "at 86° to its shortest bond (to Pd)", "isotope": "27Al", "quadrupole_coupling_size_MHz": 4.99, "highest_NQR_line_MHz": 1.47}}}, "structure": {"cell": {"a": 11.838, "b": 4.367, "c": 9.384, "beta": 108.6}, "sites": [["Sr", "2a", 0, 0, 0], ["Sr", "4i", 0.4023, 0, 0.3091], ["Pd", "4i", 0.3243, 0, 0.6924], ["Al", "4i", 0.1643, 0, 0.4329], ["Al", "4i", 0.2709, 0, 0.9327]], "relaxed_in": "r²SCAN", "starting_structure": "a calculated one from the Alexandria database"}, "ground_state": {"method": "r²SCAN", "program": "our DFT code", "energy_above_hull_meV_per_atom": 76, "magnetic_order": "none"}, "notes_on_the_results": {"notes": ["By Löwdin's projections, Al1's p orbital along the axis of Vzz holds 0.67 electrons, and the two across it 0.74 each on average; Al2's p orbital along the axis of Vzz holds 0.83 electrons, and the two across it 0.77 each on average. These counts move charge from anions to cations, so they compare only between sites with like neighbours, and to about 0.03 electron. In our tests an imbalance of under 0.2 electron followed the gradient poorly.", "At Sr1, Sr2 and Pd, a coarser mesh of k-points may change the gradient by up to a quarter, or by 0.04 × 10²¹ V/m² where it is small.", "Where the asymmetry is near 1, Vzz's sign and axis say little."]}, "run_times": {"this_property": ["Our DFT code, r²SCAN single point with electric field gradients, 2 runs (9 atoms): 18 s (810 k-points) and 28 s (1,920 k-points) on 16 vCPUs (AMD EPYC).", "Our DFT code, r²SCAN single point (9 atoms, 480 k-points): 12 s on 16 vCPUs (AMD EPYC).", "Together these used 15 vCPU-minutes."]}}